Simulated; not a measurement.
{"formula": "Sr7Sn3N2", "space_group": "Cmmm", "property": "relaxed structure and formation energy", "method": {"name": "r²SCAN", "program": "dft", "known_error": "On alloys and other crystals with few anions or none in our tests, it missed measured formation enthalpies by 0.05 eV per atom and volumes by 1.5% on average. Its competing phases and elements may have used one too. Put on one zero, their energies agreed within 0.13 meV per atom in nine of ten, but about one magnetic run in fifty ended in another state."}, "notes": ["A learned potential took the relaxation's first steps, and DFT finished it. No distortion of lower symmetry was looked for, except any that an order of spins or orbitals brings, so the crystal may be unstable against one.", "The values with spin–orbit coupling rest on a further run, with no atom moved. All the others leave it out.", "The hull is built from a list of measured and predicted phases of these elements, in the same method. Most of those were relaxed by a learned potential and then loosely by DFT, which in a few left the potential's cell as it was.", "The states at the Fermi level are averaged over about 0.1 eV.", "A label such as Sr1 counts that element's sites, in the structure's order."], "values": {"formation_energy_eV_per_atom": -0.807, "energy_above_hull_meV_per_atom": 0, "cohesive_energy_eV_per_atom": 3.47, "band_gap_eV": 0.0, "states_at_fermi_level_per_eV_per_atom": 0.13, "unenhanced_sommerfeld_coefficient_mJ_per_K2_per_mol_of_atoms": 0.3, "density_g_per_cm3": 4.74, "volume_Å3_per_atom": 29.1, "magnetic_order": "none", "formation_energy_with_spin_orbit_eV_per_atom": -0.808, "band_gap_with_spin_orbit_eV": 0.0, "states_at_fermi_level_with_spin_orbit_per_eV_per_atom": 0.13, "dimensions_of_bonding": 3, "is_polar": false, "nearest_neighbours_Å": {"Sr–N": 2.42, "Sn–Sn": 3.25, "Sr–Sn": 3.5}, "neighbours": {"Sr1, Sr3 and Sr4": "2 N at 2.59 to 2.68 Å (171 to 180° apart), 8 Sr at 3.59 to 3.73 Å and 4 Sn at 3.57 to 3.93 Å", "Sr2": "1 N at 2.42 Å, 6 Sn (2 at 3.50 and 4 at 3.71 Å) and 6 Sr (2 at 3.66, 2 at 3.67 and 2 at 3.73 Å)", "Sn1": "12 Sr (4 at 3.57, 4 at 3.64 and 4 at 3.69 Å) [cuboctahedron]", "Sn2": "2 Sn at 3.25 Å and 10 Sr at 3.50 to 3.93 Å", "N": "6 Sr at 2.42 to 2.68 Å [NSr₆ octahedron, uneven bonds, angles 85 to 95°]"}, "lowest_mixture_of_other_formulas": [{"formula": "Sr9Sn3N2", "space_group": "P-3m1", "share_of_atoms": 0.7, "formation_energy_eV_per_atom": -0.791, "structure_is_from": "Alexandria"}, {"formula": "Sr2SnN2", "space_group": "P4_2/mbc", "share_of_atoms": 0.167, "formation_energy_eV_per_atom": -0.712, "structure_is_by_analogy": true}, {"formula": "SrSn", "space_group": "Cmcm", "share_of_atoms": 0.133, "formation_energy_eV_per_atom": -0.795, "structure_is_from": "the Materials Project"}], "energy_above_that_mixture_meV_per_atom": -28}, "structure": {"cell": {"a": 5.16, "b": 25.616, "c": 5.284}, "sites": [["Sr", "2a", 0, 0, 0], ["Sr", "4i", 0, 0.1991, 0], ["Sr", "4i", 0, 0.4024, 0], ["Sr", "4j", 0, 0.0964, 0.5], ["Sn", "2c", 0.5, 0, 0.5], ["Sn", "4j", 0, 0.2886, 0.5], ["N", "4i", 0, 0.1047, 0]], "relaxed_in": "r²SCAN", "before_relaxation": {"source": "a calculated one from the Open Quantum Materials Database", "space_group": "Cmmm", "cell": {"a": 5.18, "b": 25.655, "c": 5.297}, "sites": [["Sr", "2a", 0, 0, 0], ["Sr", "4i", 0, 0.1993, 0], ["Sr", "4i", 0, 0.402, 0], ["Sr", "4j", 0, 0.0969, 0.5], ["Sn", "2c", 0.5, 0, 0.5], ["Sn", "4j", 0, 0.2889, 0.5], ["N", "4i", 0, 0.1046, 0]]}}, "notes_on_the_results": {"notes": ["The formation energy is relative to fcc Sr (ferromagnetic in r²SCAN, unlike the real metal; the moments lower it by about 8 meV per atom), grey Sn and N₂ molecules.", "Another structure of this formula, one from OQMD in space group Pmna, lies 4 meV per atom below the crystal, which counts as a tie, and has nearly the same volume.", "The relaxed crystal is itself among the listed phases, one from OQMD.", "No moments survive from a start with parallel spins.", "It has no gap, as the valence and conduction bands overlap, by at least 0.54 eV.", "With spin–orbit coupling it has no gap, as the valence and conduction bands overlap by at least 0.49 eV. Without it there is none, as they overlap by at least 0.54 eV. The two overlaps come from different k-points, so a change in them needn't all be the coupling's."]}, "run_times": {"relaxation_and_ground_state": ["The learned potential PET-MAD, first guess at the structure, which DFT may not use (12 atoms): 15 s on 4 vCPUs (AMD EPYC).", "r²SCAN single point, 4 runs (12 atoms): from 14 s (100 k-points, light settings) to 28 s (240 k-points) on 4 vCPUs (AMD EPYC), summing to 85 s.", "r²SCAN relaxation (12 atoms, 100 k-points, 5 steps): 13 s on 16 vCPUs (AMD EPYC).", "r²SCAN single point with band energies, 4 runs (12 atoms, 160 k-points): from 10 s (bands at 22 k-points) to 30 s (bands at 388 k-points) on 16 vCPUs (AMD EPYC), summing to 68 s.", "r²SCAN single point with density of states (12 atoms, 72 k-points, 576-point k-mesh for the density of states): 14 s on 16 vCPUs (AMD EPYC).", "r²SCAN+SOC single point with density of states (12 atoms, 72 k-points, 576-point k-mesh for the density of states): 30 s on 16 vCPUs (AMD EPYC).", "r²SCAN+SOC single point with band energies (12 atoms, 72 k-points, bands at 14 k-points): 18 s on 16 vCPUs (AMD EPYC).", "Together these used 45 vCPU-minutes."]}}